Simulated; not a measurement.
{"formula": "FeSeS", "space_group": "Pmn2_1", "property": "dielectric response", "method": {"name": "r²SCAN perturbation theory, at 0 K", "program": "dft"}, "notes": ["In our tests on crystals that have gaps under 1.5 eV and no Pb or Bi, the electronic permittivity was up to 40% off.", "The indices and the reflectance, at normal incidence, hold well below the gap and above the vibrations, and the polarisability is by Clausius and Mossotti's relation. A single permittivity is a mean over directions, and the single index and the reflectance follow from the mean electronic permittivity. The principal indices are listed lowest first, and the birefringence is their spread.", "Tensors have x along a and y in the plane of a and b, and a Born tensor is that of the atom at its site's listed position, with a row for each direction of the field.", "The listed frequencies are harmonic, at Γ and transverse, with each degenerate set given once. Stability away from Γ wasn't calculated.", "The static permittivity is for a cell that keeps its shape, so it leaves out any part from a piezoelectric strain."], "caution": "Some of these results are doubtful; see the notes after them.", "values": {"static_permittivity": 21.2, "electronic_permittivity": 16.9, "ionic_permittivity": 4.31, "refractive_index": 4.11, "principal_refractive_indices": [3.852, 4.148, 4.325], "birefringence": 0.473, "reflectance_below_the_gap": 0.371, "electronic_polarisability_Å3_per_formula_unit": 9.01, "static_permittivity_tensor": [[17.0, 0, 0], [0, 22.7, 0], [0, 0, 23.9]], "electronic_permittivity_tensor": [[14.8, 0, 0], [0, 17.2, 0], [0, 0, 18.7]], "born_charges_e": [{"site": "Fe", "mean": -3.81, "tensor": [[-2.97, 0, 0], [0, -4.4, -0.75], [0, -0.32, -4.06]]}, {"site": "Se", "mean": 1.9, "tensor": [[1.57, 0, 0], [0, 2.04, -0.61], [0, -0.35, 2.11]]}, {"site": "S", "mean": 1.91, "tensor": [[1.4, 0, 0], [0, 2.36, -0.37], [0, -0.41, 1.96]]}], "infrared_active_frequencies_cm-1": [202, 216, 248, 262, 269, 282, 302, 345, 363, 364, 366, 405], "permittivity_that_each_adds": [0.1, 0.15, 0.06, 0.48, 0.45, 0.05, 0.27, 0.69, 0.37, 0.66, 0.42, 0.6], "other_optical_frequencies_cm-1": [165, 252, 326], "highest_polar_longitudinal_frequency_cm-1": 434}, "structure": {"cell": {"a": 3.482, "b": 5.588, "c": 4.611}, "sites": [["Fe", "2a", 0, 0.2378, 0], ["Se", "2a", 0, 0.6264, 0.201], ["S", "2a", 0, 0.8806, 0.785]], "relaxed_in": "r²SCAN", "starting_structure": "a calculated one from the Open Quantum Materials Database"}, "ground_state": {"method": "r²SCAN", "program": "dft", "energy_above_hull_meV_per_atom": 32, "magnetic_order": "none"}, "notes_on_the_results": {"notes": ["The k-mesh may be coarse for the vibrations. It wasn't refined further, since a small error in their forces would change the static permittivity by under 4%.", "The least direct gap is only 1.35 eV in r²SCAN, whose gaps are usually too narrow, so the electronic permittivity and the figures that grow with it may be too large. In our tests r²SCAN's ε∞ was 7% above measurement in GaAs, but 29% in Cu₂O, whose band edge has d states.", "Of the 4.31 that the ions add to the mean permittivity, 0.69 comes from the vibration at 345 cm⁻¹ (kinetic energy 62% S and 37% Fe), 0.66 from that at 364 cm⁻¹ (55% Fe and 40% S) and 0.60 from that at 405 cm⁻¹ (77% S and 21% Fe). The lowest vibration that adds 0.1 or more is at 216 cm⁻¹ (92% Se), and adds 0.15. The polar vibrations' mean frequency, weighted by what each adds and taken over inverse squares, is 319 cm⁻¹.", "The lowest optical vibration's kinetic energy is 62% Se and 36% Fe, and the highest one's 77% S and 21% Fe.", "The remaining notes are on the crystal's structure and ground state.", "Another structure of this formula, one from Alexandria in space group P2_1/c, lies 5 meV per atom below the crystal.", "At its size, the gap in r²SCAN is typically 20 to 40% too narrow, by our tests, and can be under half the real one."], "on_the_method": {"known_error": "In our tests against measurements, in r²SCAN, electronic permittivities over 5, in transition metals' compounds, were typically 16% too high (12 crystals), and static ones from 20 to 40 were 16% off (20, mostly measured at room temperature)."}}, "run_times": {"this_property": ["r²SCAN DFPT Γ-point phonons, permittivity and Born charges with their ground state (6 atoms, 240 k-points, further k-points of its own for the field's response): 18 s on 16 vCPUs (AMD EPYC)."]}}